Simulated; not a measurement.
{"material": "Ag(001) on WO₂(100) (tugarinovite structure)", "family": "metal films on metallic oxides", "design": {"metal": "Ag(001)", "substrate": "WO2(100)"}, "interface": "Ag(001) on WO₂(100) (tugarinovite structure)", "metal_structure": "fcc", "model": "A clean film on a clean face, at 0 K. It is strained to a common cell with at least six of its atoms to a layer, and never to a smaller one or a multiple of that, even where the two lattices match, so it usually meets the face at many different sites. The work of adhesion is the work to part them, or twice the metal's surface energy if that is less. The contact angle follows from it by the Young–Dupré equation.", "method": "r²SCAN+rVV10 with PAW at 450 eV, in the DFT code. The learned potential PET-MAD searched for the face's reconstruction and the film's placing, and DFT relaxed the lowest that it found, with the ceramic's lower half held and the film's outer layers rigid. There is no dipole correction. Each material's crystal and surface energy, and an insulator's band edges, were calculated once beforehand, and aren't among this design's timed runs.", "check_against_measurements": {"summary": "No measurement of wetting was found for these crystals, so the values are unchecked. On insulating oxides and halides, the same method's changes were 0.73 J/m² off, against 0.84 for predicting none.", "properties": {}}, "known_limit": "There is no Hubbard U, and no spin unless the metal is a magnet, so the oxide's metal ions at the cut face may be poorly described.", "work_of_adhesion_J_per_m2": 1.19, "work_to_part_J_per_m2": 1.19, "work_to_part_before_sides_relax_J_per_m2": 1.45, "work_to_part_by_PET_MAD_J_per_m2": 0.84, "given_back_as_sides_relax_J_per_m2": {"film": 0.04, "ceramic": 0.21}, "contact_angle_degrees": 94, "metal_surface_energy_J_per_m2": 1.29, "ceramic_surface_energy_mean_of_both_faces_J_per_m2": 1.91, "first_layer_above_highest_ceramic_atom_angstrom": 2.07, "first_layer_to_nearest_ceramic_atom": {"Ag–O": {"least_angstrom": 2.27, "mean_angstrom": 2.56, "film_atoms": 10, "film_atoms_near_the_least": 7, "near_means_within_angstrom": 0.35}, "Ag–W": {"least_angstrom": 2.95, "mean_angstrom": 3.13, "film_atoms": 10, "film_atoms_near_the_least": 9, "near_means_within_angstrom": 0.35}}, "in_the_top_angstrom_of_a_cell_of_the_bare_face": "2 O and 2 W", "area_angstrom2": 83.2, "film_principal_strains": [0.0199, -0.018], "angle_as_laid_between_film_shortest_in_plane_bond_and_face_shortest_repeat_degrees": 0.0, "k_mesh": [5, 2, 1], "crystals": ["WO₂ is indexed in P21/c, with a = 5.550 Å, b = 4.898 Å, c = 5.660 Å, β = 120.7°, as DFT relaxed it. It started from the Crystallography Open Database's entry 1548686, which PET-MAD relaxed first."], "structure_relaxed_by_PET_MAD": {"cell_angstrom": [[0.0, 5.66, 0.0], [-14.695, 0.0, 0.0], [0.0, 0.0, 27.603]], "elements": ["O", "O", "O", "O", "O", "O", "W", "W", "W", "W", "W", "W", "O", "O", "O", "O", "O", "O", "O", "O", "O", "O", "O", "O", "W", "W", "W", "W", "W", "W", "O", "O", "O", "O", "O", "O", "O", "O", "O", "O", "O", "O", "W", "W", "W", "W", "W", "W", "O", "O", "O", "O", "O", "O", "O", "O", "O", "O", "O", "O", "W", "W", "W", "W", "W", "W", "O", "O", "O", "O", "O", "O", "Ag", "Ag", "Ag", "Ag", "Ag", "Ag", "Ag", "Ag", "Ag", "Ag", "Ag", "Ag", "Ag", "Ag", "Ag", "Ag", "Ag", "Ag", "Ag", "Ag", "Ag", "Ag", "Ag", "Ag", "Ag", "Ag", "Ag", "Ag", "Ag", "Ag", "Ag", "Ag", "Ag", "Ag", "Ag", "Ag", "Ag", "Ag", "Ag", "Ag"], "positions_angstrom": [[-6.232, 4.989, 5.501], [-1.334, 4.989, 5.501], [-11.131, 4.989, 5.501], [-6.015, 2.159, 5.5], [-1.116, 2.159, 5.5], [-10.913, 2.159, 5.5], [-5.044, 0.552, 6.256], [-0.146, 0.552, 6.256], [-9.942, 0.552, 6.256], [-7.203, 3.383, 6.255], [-2.304, 3.383, 6.255], [-12.101, 3.383, 6.255], [-8.447, 1.851, 6.683], [-3.549, 1.851, 6.683], [-13.346, 1.851, 6.683], [-8.698, 4.68, 6.681], [-3.8, 4.68, 6.681], [-13.596, 4.68, 6.681], [-6.266, 3.849, 7.868], [-1.368, 3.849, 7.868], [-11.165, 3.849, 7.868], [-5.981, 1.018, 7.869], [-1.082, 1.018, 7.869], [-10.879, 1.018, 7.869], [-7.413, 2.26, 8.403], [-2.514, 2.26, 8.403], [-12.311, 2.26, 8.403], [-9.732, 5.09, 8.404], [-4.834, 5.09, 8.404], [-14.631, 5.09, 8.404], [-8.828, 3.421, 9.163], [-3.93, 3.421, 9.163], [-13.727, 3.421, 9.163], [-8.316, 0.591, 9.163], [-3.418, 0.591, 9.163], [-13.215, 0.591, 9.163], [-6.387, 2.264, 10.199], [-1.486, 2.257, 10.195], [-11.289, 2.254, 10.196], [-5.856, 5.094, 10.2], [-0.957, 5.087, 10.198], [-10.761, 5.091, 10.196], [-4.937, 3.416, 10.996], [-0.04, 3.402, 11.004], [-9.845, 3.401, 10.996], [-7.306, 0.585, 10.993], [-2.402, 0.571, 11.002], [-12.208, 0.577, 11.004], [-8.729, 1.822, 11.489], [-3.827, 1.823, 11.497], [-13.629, 1.82, 11.492], [-8.42, 4.65, 11.489], [-3.513, 4.652, 11.488], [-13.309, 4.649, 11.498], [-6.262, 1.008, 12.67], [-1.348, 1.006, 12.616], [-11.146, 1.013, 12.627], [-5.988, 3.842, 12.667], [-1.101, 3.839, 12.611], [-10.893, 3.831, 12.629], [-7.444, 5.108, 13.194], [-2.528, 5.1, 13.237], [-12.322, 5.1, 13.231], [-9.71, 2.271, 13.223], [-4.81, 2.277, 13.198], [-14.62, 2.27, 13.24], [-8.419, 3.511, 13.822], [-3.517, 3.524, 13.851], [-13.325, 3.524, 13.805], [-8.732, 0.684, 13.863], [-3.823, 0.685, 13.802], [-13.616, 0.697, 13.821], [-10.481, 6.019, 15.736], [-7.268, 6.065, 15.926], [-4.497, 6.06, 16.004], [-1.466, 5.965, 15.824], [-13.236, 6.058, 16.084], [-10.468, 8.845, 15.858], [-7.236, 8.912, 15.864], [-4.49, 8.875, 16.011], [-1.426, 8.797, 15.753], [-13.296, 8.893, 16.089], [-11.754, 7.462, 18.018], [-8.865, 7.469, 17.886], [-5.933, 7.483, 18.01], [-2.942, 7.458, 17.957], [-0.077, 7.454, 17.993], [-11.757, 4.639, 18.003], [-8.87, 4.641, 17.891], [-5.929, 4.646, 18.013], [-2.952, 4.621, 17.947], [-0.084, 4.63, 18.011], [-10.324, 6.05, 20.065], [-7.385, 6.05, 20.065], [-4.446, 6.05, 20.065], [-1.507, 6.05, 20.065], [-13.263, 6.05, 20.065], [-10.324, 8.88, 20.065], [-7.385, 8.88, 20.065], [-4.446, 8.88, 20.065], [-1.507, 8.88, 20.065], [-13.263, 8.88, 20.065], [-11.794, 7.465, 22.103], [-8.855, 7.465, 22.103], [-5.916, 7.465, 22.103], [-2.977, 7.465, 22.103], [-0.038, 7.465, 22.103], [-11.794, 4.635, 22.103], [-8.855, 4.635, 22.103], [-5.916, 4.635, 22.103], [-2.977, 4.635, 22.103], [-0.038, 4.635, 22.103]]}, "structure_relaxed_by_DFT": {"cell_angstrom": [[0.0, 5.66, 0.0], [-14.695, 0.0, 0.0], [0.0, 0.0, 27.603]], "elements": ["O", "O", "O", "O", "O", "O", "W", "W", "W", "W", "W", "W", "O", "O", "O", "O", "O", "O", "O", "O", "O", "O", "O", "O", "W", "W", "W", "W", "W", "W", "O", "O", "O", "O", "O", "O", "O", "O", "O", "O", "O", "O", "W", "W", "W", "W", "W", "W", "O", "O", "O", "O", "O", "O", "O", "O", "O", "O", "O", "O", "W", "W", "W", "W", "W", "W", "O", "O", "O", "O", "O", "O", "Ag", "Ag", "Ag", "Ag", "Ag", "Ag", "Ag", "Ag", "Ag", "Ag", "Ag", "Ag", "Ag", "Ag", "Ag", "Ag", "Ag", "Ag", "Ag", "Ag", "Ag", "Ag", "Ag", "Ag", "Ag", "Ag", "Ag", "Ag", "Ag", "Ag", "Ag", "Ag", "Ag", "Ag", "Ag", "Ag", "Ag", "Ag", "Ag", "Ag"], "positions_angstrom": [[-6.232, 4.989, 5.501], [-1.334, 4.989, 5.501], [-11.131, 4.989, 5.501], [-6.015, 2.159, 5.5], [-1.116, 2.159, 5.5], [-10.913, 2.159, 5.5], [-5.044, 0.552, 6.256], [-0.146, 0.552, 6.256], [-9.942, 0.552, 6.256], [-7.203, 3.383, 6.255], [-2.304, 3.383, 6.255], [-12.101, 3.383, 6.255], [-8.447, 1.851, 6.683], [-3.549, 1.851, 6.683], [-13.346, 1.851, 6.683], [-8.698, 4.68, 6.681], [-3.8, 4.68, 6.681], [-13.596, 4.68, 6.681], [-6.266, 3.849, 7.868], [-1.368, 3.849, 7.868], [-11.165, 3.849, 7.868], [-5.981, 1.018, 7.869], [-1.082, 1.018, 7.869], [-10.879, 1.018, 7.869], [-7.413, 2.26, 8.403], [-2.514, 2.26, 8.403], [-12.311, 2.26, 8.403], [-9.732, 5.09, 8.404], [-4.834, 5.09, 8.404], [-14.631, 5.09, 8.404], [-8.828, 3.421, 9.163], [-3.93, 3.421, 9.163], [-13.727, 3.421, 9.163], [-8.316, 0.591, 9.163], [-3.418, 0.591, 9.163], [-13.215, 0.591, 9.163], [-6.39, 2.273, 10.208], [-1.488, 2.264, 10.204], [-11.29, 2.265, 10.209], [-5.854, 5.102, 10.209], [-0.957, 5.092, 10.207], [-10.758, 5.097, 10.205], [-4.937, 3.417, 10.989], [-0.044, 3.4, 10.997], [-9.849, 3.402, 10.99], [-7.304, 0.585, 10.988], [-2.395, 0.567, 10.992], [-12.206, 0.576, 10.997], [-8.734, 1.813, 11.506], [-3.828, 1.811, 11.507], [-13.636, 1.806, 11.509], [-8.418, 4.643, 11.506], [-3.507, 4.64, 11.506], [-13.309, 4.637, 11.51], [-6.273, 1.018, 12.642], [-1.362, 1.007, 12.62], [-11.158, 1.014, 12.624], [-5.973, 3.849, 12.642], [-1.089, 3.839, 12.62], [-10.877, 3.84, 12.627], [-7.436, 5.1, 13.166], [-2.522, 5.105, 13.211], [-12.317, 5.106, 13.196], [-9.712, 2.271, 13.198], [-4.812, 2.272, 13.165], [-14.626, 2.278, 13.212], [-8.389, 3.464, 13.808], [-3.514, 3.475, 13.832], [-13.299, 3.475, 13.79], [-8.736, 0.638, 13.842], [-3.852, 0.639, 13.79], [-13.633, 0.647, 13.803], [-10.439, 6.077, 15.758], [-7.321, 6.104, 15.946], [-4.519, 6.086, 15.978], [-1.455, 6.064, 15.822], [-13.237, 6.071, 16.047], [-10.425, 8.912, 15.882], [-7.278, 8.934, 15.884], [-4.494, 8.914, 15.989], [-1.455, 8.892, 15.755], [-13.279, 8.901, 16.05], [-11.772, 7.489, 17.98], [-8.875, 7.5, 17.896], [-5.927, 7.509, 17.974], [-2.954, 7.491, 17.931], [-0.075, 7.495, 17.954], [-11.769, 4.672, 17.969], [-8.873, 4.667, 17.904], [-5.93, 4.671, 17.976], [-2.948, 4.664, 17.91], [-0.069, 4.66, 17.971], [-10.327, 6.076, 19.995], [-7.388, 6.076, 19.995], [-4.449, 6.076, 19.995], [-1.51, 6.076, 19.995], [-13.266, 6.076, 19.995], [-10.327, 8.906, 19.995], [-7.388, 8.906, 19.995], [-4.449, 8.906, 19.995], [-1.51, 8.906, 19.995], [-13.266, 8.906, 19.995], [-11.796, 7.491, 22.033], [-8.857, 7.491, 22.033], [-5.918, 7.491, 22.033], [-2.979, 7.491, 22.033], [-0.04, 7.491, 22.033], [-11.796, 4.661, 22.033], [-8.857, 4.661, 22.033], [-5.918, 4.661, 22.033], [-2.979, 4.661, 22.033], [-0.04, 4.661, 22.033]]}, "run_times": ["search of a film's placings with PET-MAD (112 atoms): 100 s on 16 vCPUs (AMD EPYC).", "r²SCAN+rVV10 relaxation of a slab, 5 runs (40 to 112 atoms): 43 to 395 s each on 16 vCPUs (AMD EPYC)."]}